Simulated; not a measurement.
{"formula": "MgCuSi2P4", "space_group": "I-4", "property": "magnetic ground state among collinear orders", "method": {"name": "r²SCAN", "program": "dft", "known_error": "On metals with no moment on V to Ni or in an f shell in our tests, it told rightly whether a magnet has a net moment or is an antiferromagnet in 4 of 7, gave moments to 7 of 18 that have no magnetic order, and made weak magnets' moments several times too large. Its competing phases and elements may have used any of our builds. Put on one zero, their energies agreed within 0.13 meV per atom in nine of ten, but about one magnetic run in fifty ended in another state."}, "notes": ["The moments are spins alone, and a site's is that within a sphere whose radius is about 0.4 of its atom's shortest bond."], "caution": "Some of these results are doubtful; see the notes after them.", "values": {"magnetic_order": "ferromagnetic", "kind_of_order_is_decided_in_this_method": false, "net_moment_μB_per_formula_unit": 0.39, "magnetisation_T": 0.03, "site_moments_μB": {"Cu": 0.09, "P": 0.03}, "spin_polarisation_at_fermi_level_percent": -5, "list_of_orders": [{"order": "parallel spins", "energy_meV_per_magnetic_atom": -2.5}, {"order": "no moments", "energy_meV_per_magnetic_atom": 0}]}, "structure": {"cell": {"a": 5.536, "c": 10.073}, "sites": [["Mg", "2a", 0, 0, 0], ["Cu", "2c", 0, 0.5, 0.25], ["Si", "2b", 0, 0, 0.5], ["Si", "2d", 0, 0.5, 0.75], ["P", "8g", 0.2267, 0.2343, 0.634]], "relaxed_in": "r²SCAN", "starting_structure": "a calculated one from the Open Quantum Materials Database"}, "ground_state": {"method": "r²SCAN", "program": "dft", "energy_above_hull_meV_per_atom": 86}, "notes_on_the_results": {"notes": ["By their coarse meshes of k-points, the list's energies can be several meV off.", "The polarisation is averaged over about 0.1 eV, and is negative since it favours the minority spin.", "The magnetic order is undecided, since the lowest states are too close to rank with confidence. One of them has no moments, and the values are for another. DFT often gives a metal weak moments that the real one lacks, so this one's may not be real.", "This is the lowest state found from four collinear starts. The list's distances and energies, per Cu, are from rougher runs with fewer k-points, on the structure relaxed from parallel spins. With the full k-points, and relaxed only where that promised a gain, the best other state lies 1.2 meV per Cu higher. Most of the moment lies outside the spheres of the atoms that count as magnetic, so these energies aren't couplings between those atoms' spins."]}}